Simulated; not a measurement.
{"material": "amorphous B₂Si₂O₇ on 4H-SiC", "family": "amorphous insulators on GaN and silicon carbide", "design": {"channel": "4H-SiC", "host": "B", "guest": "Si", "share": 0.5, "nitrogen": 0}, "what": "one cell of amorphous B₂Si₂O₇", "formula": "B22O77Si22", "method": "Quenched from the melt with the learned potential PET-MAD, which also gave the vibrations, and relaxed with its cell in r²SCAN (our DFT code). The gap with vibrations is from one snapshot, so its difference from the gap at rest is noisy. A gap is at Γ. It passes over one filled level for every 20 anions, and up to as many empty ones that are spread over fewer than ten atoms. The optical permittivity is from r²SCAN in VASP.", "check_against_measurements": {"summary": "Barriers for holes were compared with 18 photoemission values from three groups, mostly of simple oxides on GaN. A change of insulator within one group's values was 0.63 eV off, against 1.03 eV for predicting no change, but among the metal oxides alone it was hardly better than predicting no change. Barriers for electrons failed the same check (1.6 eV off, no better than no change), and oxynitrides, the interface's own dipole and the other properties are unchecked.", "properties": {"barrier for holes": {"bar": "missed, with an error in a change of 0.63 eV, where 0.5 was allowed and predicting no change gives 1.03", "least_change_taken_as_resolved": "0.65 eV"}}, "failed": {"barrier for electrons": "an error in a change of 1.63 eV, against a bar of 0.50 and 1.60 for predicting no change"}}, "known_limit": "Against 12 measured cases on GaN and SiC, ten of this method's conduction edges were within about 0.8 eV, as often high as low. MgO's was about 3 eV too low, and that of an oxide of Al and Ti 1.5 eV too high. So a change in the barrier for electrons between insulators was no better than predicting none.", "caveats": ["By our own rule, a cell is partly crystallised if its cations' strongest Bragg peak is over half a perfect crystal's. Glassy ones have 0.15 to 0.4 of it, and some lie between.", "The hybrid's gaps of these glasses can miss those of real films by about 2 eV either way. Silica's is 9.9 eV against a measured 8.9 (Afanas'ev and Stesmans, 2000), and MgO's barriers on GaN are 2.3 eV for holes and 0.1 for electrons, against a measured 1.2 and 2.8 (Supardan and colleagues, 2019)."], "quench_ps": 13.8, "partly_crystallised": false, "density_g_cm3": 1.833, "optical_permittivity_zz": 1.984, "gap_ev": {"r2scan": 6.513, "hse06": 7.56, "dielectric_dependent_pbe0": 10.915, "dielectric_dependent_pbe0_with_vibrations": 10.469}, "cations": {"B": {"anions_around": 2.909, "median_bond_angstrom": 1.363}, "Si": {"anions_around": 4.0, "median_bond_angstrom": 1.618}}, "largest_force_left_ev_angstrom": 0.029, "structure_from_learned_potential": {"lattice_angstrom": [[12.241, 0.0, 0.0], [0.0, 12.241, 0.0], [0.0, 0.0, 12.241]], "sites_fractional": [["O", 0.0995, 0.4821, 0.4183], ["O", 0.0692, 0.3176, 0.9117], ["O", 0.6231, 0.5509, 0.5512], ["Si", 0.5021, 0.5002, 0.5348], ["Si", 0.1977, 0.9761, 0.9716], ["Si", 0.4647, 0.0503, 0.522], ["B", 0.6628, 0.6537, 0.5383], ["O", 0.3761, 0.4738, 0.2293], ["O", 0.2957, 0.4081, 0.4205], ["O", 0.7535, 0.091, 0.6781], ["Si", 0.2084, 0.548, 0.9865], ["B", 0.535, 0.2285, 0.8623], ["O", 0.2682, 0.6739, 0.4633], ["Si", 0.7813, 0.7602, 0.1413], ["O", 0.8625, 0.3197, 0.8466], ["O", 0.6579, 0.985, 0.2359], ["B", 0.5704, 0.6173, 0.8759], ["O", 0.4973, 0.4676, 0.4058], ["B", 0.1526, 0.6985, 0.6674], ["O", 0.089, 0.2808, 0.1292], ["O", 0.9147, 0.4324, 0.4487], ["B", 0.6702, 0.2852, 0.299], ["B", 0.4987, 0.2039, 0.3562], ["O", 0.6755, 0.8668, 0.388], ["B", 0.1313, 0.772, 0.9815], ["O", 0.9437, 0.2775, 0.2922], ["B", 0.8718, 0.1179, 0.0796], ["O", 0.5207, 0.4386, 0.074], ["O", 0.1537, 0.6657, 0.994], ["O", 0.3401, 0.2388, 0.6869], ["O", 0.765, 0.023, 0.8581], ["O", 0.8385, 0.7961, 0.0283], ["B", 0.8194, 0.0656, 0.7665], ["O", 0.5886, 0.6645, 0.9693], ["O", 0.3575, 0.4296, 0.7811], ["O", 0.1886, 0.424, 0.689], ["O", 0.5336, 0.9976, 0.8836], ["B", 0.7088, 0.9011, 0.2889], ["O", 0.1478, 0.0086, 0.0896], ["O", 0.4351, 0.2832, 0.309], ["O", 0.4093, 0.5887, 0.565], ["O", 0.6498, 0.7466, 0.1296], ["B", 0.9282, 0.7611, 0.971], ["Si", 0.2919, 0.1146, 0.6814], ["Si", 0.9852, 0.3614, 0.8166], ["Si", 0.4005, 0.4065, 0.3396], ["O", 0.7019, 0.5181, 0.1582], ["Si", 0.611, 0.8664, 0.5021], ["O", 0.7502, 0.3318, 0.3595], ["O", 0.8219, 0.1967, 0.02], ["O", 0.0259, 0.8101, 0.991], ["O", 0.2121, 0.8448, 0.9625], ["Si", 0.0526, 0.3647, 0.0358], ["O", 0.9325, 0.0836, 0.7685], ["Si", 0.4129, 0.0575, 0.8886], ["B", 0.0319, 0.8409, 0.6207], ["Si", 0.062, 0.2355, 0.2504], ["O", 0.5578, 0.5778, 0.7853], ["O", 0.2485, 0.643, 0.6525], ["O", 0.3485, 0.0405, 0.775], ["O", 0.4763, 0.3892, 0.6012], ["O", 0.9162, 0.6825, 0.8932], ["O", 0.205, 0.512, 0.8604], ["Si", 0.6454, 0.4099, 0.1057], ["B", 0.1182, 0.35, 0.6457], ["O", 0.1359, 0.3118, 0.5426], ["O", 0.1269, 0.7831, 0.6009], ["O", 0.3424, 0.06, 0.572], ["O", 0.127, 0.4705, 0.0551], ["O", 0.0841, 0.6724, 0.7526], ["O", 0.651, 0.3095, 0.1916], ["Si", 0.06, 0.0391, 0.7554], ["O", 0.2399, 0.6804, 0.2597], ["O", 0.5684, 0.0929, 0.6004], ["O", 0.6563, 0.029, 0.0482], ["Si", 0.4269, 0.5232, 0.1186], ["B", 0.2503, 0.4559, 0.7775], ["O", 0.6093, 0.2082, 0.3506], ["O", 0.1577, 0.1097, 0.6915], ["B", 0.5754, 0.6815, 0.0809], ["O", 0.8709, 0.4744, 0.2473], ["O", 0.683, 0.9354, 0.5907], ["O", 0.9344, 0.8026, 0.5811], ["O", 0.7113, 0.3792, 0.9957], ["O", 0.8411, 0.6485, 0.1797], ["B", 0.2544, 0.6742, 0.3581], ["B", 0.3104, 0.6342, 0.56], ["O", 0.0254, 0.3173, 0.6991], ["Si", 0.8268, 0.3197, 0.9743], ["B", 0.7083, 0.029, 0.1458], ["B", 0.6674, 0.0413, 0.6244], ["B", 0.997, 0.5084, 0.4549], ["O", 0.8128, 0.0654, 0.1583], ["O", 0.9807, 0.6091, 0.4986], ["O", 0.4919, 0.9238, 0.4935], ["Si", 0.8907, 0.677, 0.5693], ["B", 0.8046, 0.5455, 0.1948], ["O", 0.9771, 0.09, 0.061], ["O", 0.6338, 0.1854, 0.8916], ["Si", 0.4246, 0.3394, 0.7119], ["O", 0.883, 0.626, 0.6908], ["O", 0.7715, 0.6705, 0.516], ["O", 0.1519, 0.28, 0.3346], ["O", 0.4402, 0.1865, 0.9067], ["O", 0.5303, 0.305, 0.7837], ["B", 0.0621, 0.0646, 0.1294], ["Si", 0.1703, 0.3695, 0.4291], ["O", 0.0385, 0.9316, 0.6823], ["O", 0.921, 0.3869, 0.0424], ["O", 0.3231, 0.0206, 0.9772], ["Si", 0.8704, 0.3778, 0.3366], ["O", 0.4903, 0.6389, 0.137], ["O", 0.7944, 0.848, 0.2385], ["Si", 0.9689, 0.6185, 0.7906], ["Si", 0.6504, 0.0562, 0.9193], ["O", 0.332, 0.5399, 0.0303], ["O", 0.9829, 0.4928, 0.8221], ["O", 0.0649, 0.1043, 0.235], ["O", 0.5937, 0.7413, 0.5401], ["O", 0.4527, 0.1211, 0.4118], ["O", 0.1172, 0.0173, 0.8735]]}, "structure_after_r2scan": {"lattice_angstrom": [[11.757, -0.199, 0.064], [-0.199, 13.009, -0.203], [0.064, -0.203, 12.374]], "sites_fractional": [["O", 0.1149, 0.488, 0.4422], ["O", 0.0725, 0.3412, 0.916], ["O", 0.6214, 0.5728, 0.5623], ["Si", 0.5061, 0.5031, 0.5435], ["Si", 0.1872, 0.9766, 0.9594], ["Si", 0.4651, 0.0438, 0.5027], ["B", 0.6586, 0.6688, 0.5337], ["O", 0.3869, 0.45, 0.248], ["O", 0.31, 0.4032, 0.4421], ["O", 0.7521, 0.0781, 0.671], ["Si", 0.2078, 0.5568, 0.991], ["B", 0.541, 0.2234, 0.8565], ["O", 0.2612, 0.6818, 0.473], ["Si", 0.7771, 0.7459, 0.1566], ["O", 0.861, 0.3044, 0.8528], ["O", 0.6685, 0.9796, 0.2183], ["B", 0.5182, 0.64, 0.8989], ["O", 0.519, 0.4514, 0.4216], ["B", 0.1581, 0.6904, 0.6872], ["O", 0.1059, 0.3316, 0.1311], ["O", 0.9211, 0.4353, 0.4428], ["B", 0.6702, 0.2907, 0.2884], ["B", 0.5072, 0.1925, 0.3494], ["O", 0.6713, 0.879, 0.3746], ["B", 0.1408, 0.7641, 0.9873], ["O", 0.945, 0.2931, 0.2768], ["B", 0.8743, 0.1314, 0.0697], ["O", 0.5124, 0.4411, 0.0739], ["O", 0.2052, 0.6799, 0.9935], ["O", 0.3512, 0.2403, 0.6732], ["O", 0.7706, 0.0264, 0.8516], ["O", 0.8292, 0.7533, 0.0364], ["B", 0.8214, 0.0614, 0.7568], ["O", 0.5617, 0.669, 0.9914], ["O", 0.3571, 0.4048, 0.8036], ["O", 0.1915, 0.4212, 0.7011], ["O", 0.5336, 0.0037, 0.8695], ["B", 0.713, 0.9034, 0.2764], ["O", 0.1361, 0.0219, 0.0727], ["O", 0.4364, 0.2724, 0.3342], ["O", 0.4025, 0.5808, 0.5465], ["O", 0.6393, 0.733, 0.1537], ["B", 0.9238, 0.7226, 0.9806], ["Si", 0.2997, 0.1221, 0.6667], ["Si", 0.9821, 0.3581, 0.8187], ["Si", 0.4148, 0.3928, 0.3575], ["O", 0.7084, 0.5171, 0.1443], ["Si", 0.6038, 0.8666, 0.4869], ["O", 0.7478, 0.3391, 0.3541], ["O", 0.8038, 0.2014, 0.0305], ["O", 0.0266, 0.7645, 0.0088], ["O", 0.1951, 0.8536, 0.9615], ["Si", 0.0455, 0.3908, 0.0363], ["O", 0.937, 0.0824, 0.7535], ["Si", 0.4118, 0.0608, 0.8724], ["B", 0.048, 0.8374, 0.636], ["Si", 0.0739, 0.2681, 0.2383], ["O", 0.4826, 0.6166, 0.809], ["O", 0.2502, 0.6349, 0.6562], ["O", 0.3563, 0.0508, 0.7546], ["O", 0.4841, 0.4094, 0.6245], ["O", 0.9085, 0.6537, 0.8967], ["O", 0.2173, 0.5172, 0.8667], ["Si", 0.6406, 0.4132, 0.1009], ["B", 0.1213, 0.3479, 0.6537], ["O", 0.1346, 0.3179, 0.548], ["O", 0.1469, 0.7871, 0.6511], ["O", 0.3415, 0.0695, 0.5537], ["O", 0.0894, 0.5096, 0.0404], ["O", 0.0806, 0.651, 0.7587], ["O", 0.6418, 0.3255, 0.1901], ["Si", 0.0649, 0.0386, 0.7395], ["O", 0.2512, 0.6449, 0.2718], ["O", 0.5721, 0.0833, 0.5816], ["O", 0.6541, 0.0314, 0.0383], ["Si", 0.4173, 0.5085, 0.1382], ["B", 0.2549, 0.4482, 0.7918], ["O", 0.6196, 0.2025, 0.3244], ["O", 0.1616, 0.1156, 0.685], ["B", 0.559, 0.6725, 0.104], ["O", 0.8721, 0.4793, 0.2482], ["O", 0.6771, 0.9288, 0.5811], ["O", 0.9528, 0.7876, 0.5958], ["O", 0.6972, 0.37, 0.9901], ["O", 0.8329, 0.6484, 0.2121], ["B", 0.2576, 0.6612, 0.3692], ["B", 0.3067, 0.6318, 0.5602], ["O", 0.0295, 0.307, 0.7078], ["Si", 0.8158, 0.3125, 0.9764], ["B", 0.7171, 0.0227, 0.1289], ["B", 0.6664, 0.0304, 0.6123], ["B", 0.0035, 0.5106, 0.4618], ["O", 0.8292, 0.0556, 0.1325], ["O", 0.9797, 0.6061, 0.5016], ["O", 0.481, 0.9209, 0.4819], ["Si", 0.8935, 0.6745, 0.5755], ["B", 0.8042, 0.5469, 0.2014], ["O", 0.9876, 0.1377, 0.0489], ["O", 0.6408, 0.1807, 0.8846], ["Si", 0.4316, 0.3376, 0.7182], ["O", 0.8729, 0.6192, 0.6896], ["O", 0.7728, 0.6892, 0.52], ["O", 0.1547, 0.3044, 0.3364], ["O", 0.4404, 0.1826, 0.898], ["O", 0.5407, 0.2978, 0.7827], ["B", 0.0727, 0.0998, 0.111], ["Si", 0.1764, 0.3771, 0.4419], ["O", 0.0467, 0.9393, 0.6598], ["O", 0.9079, 0.3828, 0.0468], ["O", 0.3184, 0.0188, 0.9563], ["Si", 0.8727, 0.3861, 0.3303], ["O", 0.4788, 0.6209, 0.1616], ["O", 0.8001, 0.8474, 0.2312], ["Si", 0.9578, 0.6, 0.7882], ["Si", 0.6528, 0.0593, 0.912], ["O", 0.3113, 0.5169, 0.0601], ["O", 0.9635, 0.479, 0.8056], ["O", 0.0933, 0.1473, 0.2096], ["O", 0.5851, 0.7462, 0.5151], ["O", 0.469, 0.1024, 0.3903], ["O", 0.1133, 0.0096, 0.8571]]}, "run_times": ["r²SCAN and HSE06 on the channel's crystal in our DFT code (8 atoms): 8 s on 16 vCPUs (Intel Xeon).", "melt, quench and vibrations of the glass with PET-MAD, 6 runs (121 atoms): 1,122 to 1,188 s each on 4 vCPUs (Intel Xeon).", "r²SCAN relaxation of the glass in our DFT code, 6 runs (121 atoms): 136 to 361 s each on 16 vCPUs (AMD EPYC, Intel Xeon).", "levels of the glass in our DFT code, once with HSE06 and twice with dielectric-dependent PBE0, 6 runs (121 atoms): 180 to 384 s each on 16 vCPUs (AMD EPYC, Intel Xeon).", "melt and quench of the insulator on the channel with PET-MAD, 10 runs (290 atoms): 1,179 to 2,809 s each on 16 vCPUs (AMD EPYC).", "r²SCAN relaxation of the stack in our DFT code, 10 runs (386 atoms): 188 to 384 s each on 16 vCPUs (AMD EPYC, Intel Xeon)."]}